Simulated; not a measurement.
{"property": "XPS core-level shifts at a defect", "host": "α-quartz SiO₂", "formula": "SiO2", "space_group": "P3_221", "defect": "Sn on a site of Si next to an interstitial F", "symbol": "Sn_Si–F_i(-1)", "charge": -1, "series": ["Core-level shifts of Sn in α-quartz SiO₂", "Core-level shifts of F in α-quartz SiO₂", "Core-level shifts of the host's atoms around a guest on a site of Si next to an interstitial F in α-quartz SiO₂"], "method": "Every value is calculated by DFT, and not measured, in the plane-wave PAW program VASP 6.6.1. The cell has 144 sites, on a lattice from r²SCAN in our DFT code, with one mean-value k-point, a cutoff of 410 eV and the PAW files F, O, Si_GW and Sn_d. The start is the lowest state of this charge in an earlier search of many sites, shapes and spins, in r²SCAN and HSE06. Its relaxation is in the meta-GGA r²SCAN, as a closed shell. That state's bonds, charges and core levels are used to choose at most three atoms, within 5.5 Å of the defect. On that structure, r²SCAN, the screened hybrid HSE06 and the GGA PBEsol give each one's binding energy as the difference of two total energies (ΔSCF), without and with a whole core hole. Its electron leaves the cell, the valence electrons relax, and the atoms and the other core electrons are held. The hole has no spin, and there is no spin–orbit coupling. Such an energy holds a constant of the PAW file, so only its shift is given, from a reference in the same supercell. Our own code aligns each cell with the perfect one by its far atoms' core levels, and takes out the potential of a charged defect's images, as Kumagai and Oba's point charges (Phys. Rev. B 89, 195205) in the crystal's calculated static permittivity. Bader charges are from critic2, with the smooth valence density summed in the whole density's basins, so they can differ from all-electron ones. The warm-ups start from neutral atoms' density, which in a charged cell draws a harmless warning from VASP's mixer (BRMIX).", "definitions": "A positive shift is to a higher binding energy. It's that between two peaks of one sample, with one Fermi level, in the limit of few defects. A defect that moves the Fermi level also moves all the peaks together, which isn't counted. A charged defect's own potential is counted, with no screening by free carriers or by a nearby defect of the other sign. The initial-state part is from the Kohn–Sham core level in the ground state, and the screening part is the rest, which is negative where the electrons screen the hole better than at the reference. The final state is the one that an SCF with a closed shell reached, and there are no satellites, widths or intensities. Few atoms lie beside a dilute defect, so a shift doesn't show that its peak could be seen. A small v is a vacancy.", "lab_check": "This method missed its lab check, whose mark was a mean miss of 25%. On 36 shifts of a host's atom with one or two known bonds changed, r²SCAN's mean miss was 0.63 eV, or 56% of the measured shifts' mean size (59% in HSE06 and 52% in PBEsol). Of the 34 that were measured at 0.3 eV or more, it gave 33 the right sign and 1 almost no shift, but it gave the smaller shift of Si–H in silicon the wrong sign. All are lines of O, C, Si, Ge or As, so no metal's line was checked, and none was measured at a lone defect in a bulk crystal. They are of the same bond at a surface, at an interface or in a film, where its strain, screening and charge differ. Our shift was too large in 13 of the 14 where our defect was charged (mostly O–H), and too small in 15 of the 22 where it was neutral. On 6 shifts between two forms of a guest, mostly in heavily doped or implanted samples, r²SCAN's mean miss was 2.55 eV (89%), with every sign right. Most of that miss is from two shifts in SiO₂ between forms of opposite charge, which it made about 2.5 times too large.", "known_error": "In our tests in r²SCAN, a cell about twice as large moved 35 shifts at 16 charged defects by a mean 0.02 eV (1.5% of their mean size) and at most 0.08, and 12 shifts at 6 neutral ones by a mean 0.04 eV (6%) and at most 0.15, at a deep defect in silicon. A cutoff of 600 eV with harder PAW files for the light elements moved 20 shifts by a mean 0.01 eV (0.7%). Like atoms' core levels in the perfect cells differ by up to 0.04 eV, and mostly by under 0.01, so a shift of under 0.1 eV means little. Searching 61 defects again, with three times the random moves, found a lower state at 7 of their 183 stable charges (4%).", "notes": ["A list of an atom's neighbours stops at twelve or fourteen, and may skip mere contacts, so more atoms can lie within its range of lengths."], "lines": [{"line": "Sn 3d", "atom": "Sn1", "which": "the defect's own Sn", "neighbours_in_r²SCAN": "4 O at 1.95 to 1.99 Å and 1 F at 1.99 Å", "Bader_charge_in_r²SCAN_e": 2.6, "against": "the line of Sn_Si(0) in the same crystal", "shift_eV": {"r²SCAN": -1.67, "HSE06": -1.69, "PBEsol": -1.65}, "agreement_between_methods": "The three methods agree on the sign. They span 0.04 eV, or 2% of their mean size.", "parts_in_r²SCAN_eV": {"initial_state": -1.69, "screening": 0.02}, "alignment_and_images_included_in_r²SCAN_eV": -0.68, "reference_sites_in_r²SCAN": [{"neighbours": "4 O at 1.91 to 1.92 Å", "Bader_charge_e": 2.53}], "shift_in_r²SCAN_in_a_cell_of_288_sites_eV": -1.67}, {"line": "F 1s", "atom": "F2", "which": "the defect's own F", "neighbours_in_r²SCAN": "1 Sn at 1.99 Å and 2 O at 2.47 to 2.57 Å", "Bader_charge_in_r²SCAN_e": -0.78, "against": "the line of F_O(+1) in the same crystal", "shift_eV": {"r²SCAN": -7.55, "HSE06": -7.61, "PBEsol": -7.35}, "agreement_between_methods": "The three methods agree on the sign. They span 0.26 eV, or 3% of their mean size.", "parts_in_r²SCAN_eV": {"initial_state": -6.89, "screening": -0.66}, "alignment_and_images_included_in_r²SCAN_eV": -1.33, "reference_sites_in_r²SCAN": [{"neighbours": "2 Si at 1.74 to 1.77 Å", "Bader_charge_e": -0.88}], "shift_in_r²SCAN_in_a_cell_of_288_sites_eV": -7.55}, {"line": "O 1s", "atom": "O4", "which": "the O whose bonds the defect changes most, or one of several such, which is on or near a site of its own, 2.0 Å from the nearest part of the defect", "neighbours_in_r²SCAN": "1 Si at 1.59 Å and 1 Sn at 1.96 Å", "Bader_charge_in_r²SCAN_e": -1.45, "against": "the line of O in the perfect crystal", "shift_eV": {"r²SCAN": -2.23, "HSE06": -2.21, "PBEsol": -2.18}, "agreement_between_methods": "The three methods agree on the sign. They span 0.05 eV, or 2% of their mean size.", "parts_in_r²SCAN_eV": {"initial_state": -1.68, "screening": -0.55}, "alignment_and_images_included_in_r²SCAN_eV": -0.59, "reference_sites_in_r²SCAN": [{"neighbours": "2 Si at 1.61 to 1.62 Å", "Bader_charge_e": -1.62}], "shift_in_r²SCAN_in_a_cell_of_288_sites_eV": -2.27}], "structure_in_r²SCAN": {"shape": "One Sn lies on a 4-fold site of Si, with 4 O at 1.95 to 1.99 Å and 1 F at 1.99 Å. One F lies between the sites, with 1 Sn at 1.99 Å, 9 O at 2.47 to 3.05 Å and 2 Si at 2.63 to 2.71 Å. Those two atoms are 1.99 Å apart.", "largest_force_eV_per_Å": 0.03, "triplet_above_the_closed_shell_at_this_structure_and_k_point_eV": 5.9, "nearest_and_most_shifted_atoms": {"columns": "atom, x, y and z (Å from the defect's middle), Bader charge (e), and initial-state shift (eV; F 1s, O 1s, Si 2p and Sn 3d) from its own site in the perfect crystal, or for one of the defect's own atoms from its reference", "rows": ["Sn1 -0.247 -0.250 0.932 +2.60 -1.69", "F2 0.247 0.250 -0.932 -0.78 -6.89", "O3 1.525 -0.006 1.712 -1.47 -1.26", "O4 -0.480 -2.012 0.108 -1.45 -1.68", "O5 -1.272 1.416 0.776 -1.45 -1.49", "O6 -1.173 -0.864 2.579 -1.47 -1.64", "O7 2.687 0.318 -1.337 -1.62 -1.05", "O8 -1.076 2.312 -1.860 -1.61 -0.96", "Si9 2.170 -0.739 -2.425 +3.24 -0.77", "Si10 -1.976 1.771 -0.626 +3.21 -1.07", "O11 1.534 -2.070 -1.781 -1.62 -0.91", "O12 1.172 -0.100 -3.537 -1.61 -0.81", "O13 -1.323 -0.866 -3.062 -1.61 -0.78", "O14 -2.782 0.489 -1.220 -1.62 -0.70", "Si15 0.691 -2.813 -0.611 +3.22 -1.26", "Si16 -2.668 -0.656 3.080 +3.22 -1.13"]}, "references": {"F_O(+1)": "One F lies on a 2-fold site of O, with 2 Si at 1.74 to 1.77 Å.", "Sn_Si(0)": "One Sn lies on a 4-fold site of Si, with 4 O at 1.91 to 1.92 Å."}, "primitive_cell_Å": ["4.9192 0.0000 0.0000", "-2.4596 4.2602 0.0000", "0.0000 0.0000 5.4160"], "supercell_matrix": [[-2, 1, 0], [-2, -3, 0], [2, 1, 2]], "nearest_image_Å": 13}, "run_times": ["r²SCAN relaxation in VASP, with core levels and a triplet's single point, 2 runs (144 to 145 atoms): 1,094 to 1,418 s each on 16 vCPUs (AMD EPYC).", "r²SCAN relaxation of the perfect cell in VASP, with core levels and Bader charges (144 atoms): 271 s on 16 vCPUs (Intel Xeon).", "r²SCAN relaxation in VASP, with core levels, a triplet's single point and Bader charges (144 atoms): 1,082 s on 16 vCPUs (AMD EPYC).", "r²SCAN single point in VASP, and its Bader charges in critic2, 4 runs (144 to 145 atoms): 143 to 199 s each on 16 vCPUs (AMD EPYC).", "r²SCAN single points without a core hole and with each, in VASP, from a semilocal warm-up, 4 runs (144 to 145 atoms): 193 to 715 s each on 16 vCPUs (AMD EPYC, Intel Xeon).", "HSE06 single point without a core hole, in VASP, from a semilocal warm-up, 4 runs (144 to 145 atoms): 603 to 683 s each on 16 vCPUs (AMD EPYC, Intel Xeon).", "HSE06 single point with a core hole, in VASP, from a semilocal warm-up, 6 runs (144 to 145 atoms): 588 to 1,044 s each on 16 vCPUs (AMD EPYC).", "PBEsol single points without a core hole and with each, in VASP, from a semilocal warm-up, 4 runs (144 to 145 atoms): 118 to 324 s each on 16 vCPUs (AMD EPYC).", "PBEsol single point without a core hole, in VASP, from a semilocal warm-up (144 atoms): 74 s on 16 vCPUs (Intel Xeon).", "r²SCAN relaxation in VASP, with core levels and a triplet's single point, 3 runs (288 to 289 atoms): 2,656 to 6,331 s each on 32 vCPUs (AMD EPYC).", "r²SCAN relaxation of the perfect cell in VASP, with core levels (288 atoms): 513 s on 32 vCPUs (AMD EPYC).", "r²SCAN single points without a core hole and with each, in VASP, from a semilocal warm-up, 4 runs (288 to 289 atoms): 597 to 1,863 s each on 32 vCPUs (AMD EPYC, Intel Xeon)."]}